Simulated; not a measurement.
{"formula": "Ni5Sn", "space_group": "C2/m", "property": "relaxed structure and formation energy", "method": {"name": "r²SCAN", "program": "dft", "known_error": "On magnetic metals in our tests, it missed measured formation enthalpies by 0.08 eV per atom and volumes by 2% on average. Its competing phases and elements may have used any of our builds. Put on one zero, their energies agreed within 0.13 meV per atom in nine of ten, but about one magnetic run in fifty ended in another state."}, "notes": ["A learned potential took the relaxation's first steps, and DFT finished it. No distortion of lower symmetry was looked for, except any that an order of spins or orbitals brings, so the crystal may be unstable against one.", "The values with spin–orbit coupling rest on a further run, with no atom moved and the spins started along c. All the others leave it out.", "The hull is built from a list of measured and predicted phases of these elements, in the same method. Most of those were relaxed by a learned potential and then loosely by DFT, which in a few left the potential's cell as it was.", "In our tests the cohesive energies of 22 transition metals missed by 0.4 eV per atom on average, and a compound carries its elements' errors in proportion.", "The states at the Fermi level are averaged over about 0.1 eV.", "A label such as Ni1 counts that element's sites, in the structure's order.", "The formation energy is relative to ferromagnetic fcc Ni and grey Sn.", "Our list of phases has no other structure of this formula, so none was compared.", "r²SCAN puts grey tin, the reference for Sn, about 0.1 eV per atom too far below white tin, the metal (against the real difference in Mehl et al., arXiv:2010.07168). So a metal's formation energy can be about 0.1 eV too high for each Sn atom, as our fit to measured intermetallics also finds, with a wide scatter. That changes its energy above the hull only where elemental Sn is a competing phase."], "caution": "Some of these results are doubtful; see the notes after them.", "structure": {"cell": {"a": 7.985, "b": 3.63, "c": 5.163, "beta": 107.4}, "sites": [["Ni", "2a", 0, 0, 0], ["Ni", "4i", 0.3273, 0, 0.1513], ["Ni", "4i", 0.3355, 0, 0.6839], ["Sn", "2c", 0, 0, 0.5]], "relaxed_in": "r²SCAN", "before_relaxation": {"source": "a calculated one from the Open Quantum Materials Database", "space_group": "C2/m", "cell": {"a": 8.022, "b": 3.673, "c": 5.198, "beta": 107.31}, "sites": [["Ni", "2a", 0, 0, 0], ["Ni", "4i", 0.3262, 0, 0.1523], ["Ni", "4i", 0.3365, 0, 0.6838], ["Sn", "2c", 0, 0, 0.5]]}}, "values": {"formation_energy_eV_per_atom": -0.033, "energy_above_hull_meV_per_atom": 56, "cohesive_energy_eV_per_atom": 4.45, "band_gap_eV": 0.0, "states_at_fermi_level_per_eV_per_atom": 1.05, "unenhanced_sommerfeld_coefficient_mJ_per_K2_per_mol_of_atoms": 2.48, "density_g_per_cm3": 9.58, "volume_Å3_per_atom": 11.9, "magnetic_order": "ferromagnetic", "kind_of_order_is_decided_in_this_method": false, "net_moment_μB_per_formula_unit": 1.74, "formation_energy_with_spin_orbit_eV_per_atom": -0.033, "band_gap_with_spin_orbit_eV": 0.0, "states_at_fermi_level_with_spin_orbit_per_eV_per_atom": 1.02, "dimensions_of_bonding": 3, "is_polar": false, "nearest_neighbours_Å": {"Ni–Ni": 2.43, "Ni–Sn": 2.56}, "neighbours": {"Ni1": "10 Ni (2 at 2.49, 4 at 2.53 and 4 at 2.54 Å) and 2 Sn at 2.58 Å [cuboctahedron]", "Ni2": "10 Ni at 2.43 to 2.73 Å and 2 Sn at 2.64 Å [cuboctahedron]", "Ni3": "9 Ni at 2.43 to 2.73 Å and 3 Sn (1 at 2.56 and 2 at 2.58 Å) [cuboctahedron]", "Sn": "12 Ni (2 at 2.56, 6 at 2.58 and 4 at 2.64 Å) [cuboctahedron]"}, "shortest_distances_of_other_pairs_Å": {"Sn–Sn": 3.63}, "lowest_mixture_of_other_formulas": [{"formula": "Ni", "share_of_atoms": 0.583}, {"formula": "Ni3Sn2", "space_group": "Pnma", "share_of_atoms": 0.417, "formation_energy_eV_per_atom": -0.215, "structure_is_from": "the Materials Project"}], "energy_above_that_mixture_meV_per_atom": 56}, "notes_on_the_results": {"notes": ["The relaxed crystal is itself among the listed phases, one from OQMD.", "The magnetic order is undecided, since the lowest states are too close to rank with confidence. DFT often gives a metal weak moments that the real one lacks, so this one's may not be real."]}, "run_times": {"relaxation_and_ground_state": ["The learned potential PET-OMat, first guess at the structure, which DFT may not use (6 atoms): 10 s on 4 vCPUs (Intel Xeon).", "r²SCAN single point, 6 runs (spin-polarised): from 22 s (6 atoms, 147 k-points) to 3.6 min (6 atoms, 480 k-points, light settings) on 4 vCPUs (Intel Xeon 6975P-C), summing to 9.4 min.", "r²SCAN relaxation (6 atoms, 540 k-points, spin-polarised, 5 steps): 29 s on 4 vCPUs (AMD EPYC 9R45).", "r²SCAN relaxation, 2 runs (12 atoms, 288 k-points, spin-polarised, 4 steps): 14 to 15 s each on 16 vCPUs (AMD EPYC).", "r²SCAN single point, 15 runs: from 9 s (6 atoms, 480 k-points, light settings) to 3.1 min (12 atoms, 784 k-points, spin-polarised) on 4 vCPUs, summing to 10 min.", "r²SCAN single point, 13 runs (spin-polarised): from 8 s (12 atoms, 240 k-points, light settings) to 85 s (12 atoms, 784 k-points) on 16 vCPUs, summing to 4.3 min.", "r²SCAN single point (12 atoms, 288 k-points, spin-polarised, light settings): 3 s on one H100 GPU.", "r²SCAN single point with band energies (6 atoms, 1,568 k-points, bands at 437 k-points, spin-polarised): 85 s on 4 vCPUs (Intel Xeon 6975P-C).", "r²SCAN single point with band energies (6 atoms, 1,568 k-points, bands at 436 k-points, spin-polarised): 18 s on 16 vCPUs (AMD EPYC).", "r²SCAN single point with density of states (6 atoms, 288 k-points, 2,304-point k-mesh for the density of states, spin-polarised): 14 s on 4 vCPUs (AMD EPYC 9R05).", "r²SCAN+SOC single point with density of states (6 atoms, 288 k-points, 2,304-point k-mesh for the density of states): 17 s on one H100 GPU.", "Together these used 2.8 vCPU-hours and 21 s of an H100."]}}